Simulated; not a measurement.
{"formula": "Y3Ga5O12", "space_group": "Ia-3d", "property": "the elastic constants, and the bulk, shear and Young's moduli", "method": {"name": "small strains, starting from the crystal as relaxed in LDA", "program": "our DFT code", "run_in": "LDA", "as_run": ["Our DFT code strained the relaxed crystal, in LDA."], "in_general": "The cell is strained slightly along each independent direction, its atoms are relaxed, and the elastic constants are read from the stresses, in the ground state's own method and magnetic order. The moduli are Hill's means for a dense polycrystal at 0 K. They say how a perfect crystal gives at first, and nothing of when it yields or breaks. Our DFT code, VASP or ABINIT gives the forces and stresses, and our own scripts fit the constants to them. Outside our DFT code they also relax the atoms, and they correct VASP's stress for its cutoff."}, "notes": ["Our DFT code strained the relaxed crystal, in LDA."], "values": {"bulk_modulus_in_GPa": 185, "shear_modulus_in_GPa": 90, "Young's_modulus_in_GPa": 231}, "structure": {"cell": {"a": 12.136}, "sites": [["Y", "24c", 0.125, 0, 0.25], ["Ga", "16a", 0, 0, 0], ["Ga", "24d", 0.375, 0, 0.25], ["O", "96h", 0.0273, 0.0565, 0.6499]], "relaxed_in": "LDA", "starting_structure": "a measured one from the Crystallography Open Database"}, "notes_on_the_results": {"notes": ["Elastic constants in GPa (atoms relaxed under strains of about 1%): C₁₁ = 298, C₁₂ = 128, C₄₄ = 92.8.", "A polycrystal, by Hill's mean: bulk modulus 185 GPa, shear modulus 89.6 GPa, Young's modulus 231 GPa, Poisson's ratio 0.29."]}, "run_times": {"this_calculation": ["Our DFT code, LDA relaxation in a fixed cell for the elastic constants, 2 runs (80 atoms, 3×3×3 k-mesh, 6 steps): 2.7 to 2.9 min each on 16 vCPUs (Intel Xeon)."]}}